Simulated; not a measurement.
{"formula": "ZrPt2Si2", "space_group": "P4/nmm", "property": "band gap", "method": {"name": "HSE06, without phonons or spin–orbit coupling", "program": "dft", "known_error": "In our tests HSE06 closed several narrow gaps, of up to 0.3 eV, and an optical one of 0.75 eV. A zero can also be false where the real crystal has a lower symmetry."}, "values": {"band_gap_eV": 0.0, "band_gap_with_spin_orbit_eV": null}, "structure": {"origin_choice": 2, "cell": {"a": 3.904, "c": 10.592}, "sites": [["Zr", "2c", 0.25, 0.25, 0.2283], ["Pt", "2a", 0.75, 0.25, 0], ["Pt", "2c", 0.25, 0.25, 0.6368], ["Si", "2b", 0.75, 0.25, 0.5], ["Si", "2c", 0.25, 0.25, 0.8577]], "relaxed_in": "r²SCAN", "starting_structure": "a calculated one from the Alexandria database"}, "ground_state": {"method": "r²SCAN", "program": "dft", "energy_above_hull_meV_per_atom": 52, "band_gap_eV": 0.0, "band_gap_with_spin_orbit_eV": 0.0, "magnetic_order": "none"}, "notes_on_the_results": {"notes": ["HSE06 with spin–orbit coupling wasn't run, since so plain a metal would have no gap with it either."]}, "run_times": {"this_property": ["HSE06 single point with band energies (10 atoms, 147 k-points, bands at 9 k-points): 42 s on 16 vCPUs (Intel Xeon)."]}}